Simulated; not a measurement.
{"formula": "TlIO4", "space_group": "I4_1/a", "property": "Seebeck coefficient against doping and temperature", "of": {"carriers": "holes"}, "method": {"name": "Boltzmann equation at a constant relaxation time, on HSE06's bands with spin–orbit coupling, as our own script fitted them to its levels and r²SCAN's", "program": "The DFT code and BoltzTraP2 26.3.1", "known_error": "In our only tests with gaps over 1 eV in r²SCAN, on three oxides and TiCoSb, whose gaps reach 2.2 eV, it fell short of all 14 measured coefficients, typically by a third."}, "notes": ["BoltzTraP2 interpolated the bands from 267 k-points that symmetry leaves distinct, and misses further points near the edges by about 1 meV.", "Each mass is that of one parabolic band with as many holes and the same conductivity or Seebeck coefficient.", "The values without an axis are for grains of all orientations side by side.", "While one sign of carrier conducts, the coefficient depends on how the relaxation time changes with energy, and not on its length. The second set of values has scattering in proportion to the density of states, which in doped crystals missed measurements by more, nearly always falling short, and sometimes had the wrong sign.", "Doping only moves the Fermi level in the static crystal's bands, which is crude at 10²¹ per cm³. Phonon drag and polarons are left out, and whether the crystal can be so doped or so heated isn't calculated.", "The remaining notes are on the crystal's structure and ground state.", "The gap in r²SCAN is typically 20 to 30% too narrow, by our tests."], "caution": "Some of these results are doubtful; see the notes after them.", "values": {"net_doping_per_cm3": [1e+18, 1e+19, 1e+20, 1e+21], "seebeck_coefficient_microvolt_per_K": {"300 K": [754, 556, 357, 154], "600 K": [800, 601, 402, 200], "900 K": [825, 626, 427, 226]}, "seebeck_coefficient_with_scattering_by_density_of_states_microvolt_per_K": {"300 K": [757, 559, 360, 153], "600 K": [799, 601, 402, 199], "900 K": [826, 628, 430, 229]}, "seebeck_coefficient_by_axis_microvolt_per_K": {"a": {"300 K": [756, 558, 359, 155], "600 K": [801, 602, 404, 201], "900 K": [826, 628, 429, 228]}, "c": {"300 K": [750, 552, 353, 152], "600 K": [797, 599, 400, 198], "900 K": [820, 622, 423, 222]}}, "conductivity_over_relaxation_time_1e18_per_ohm_m_s": {"300 K": [0.0065, 0.065, 0.66, 7.3], "600 K": [0.0074, 0.074, 0.74, 7.7], "900 K": [0.0076, 0.076, 0.76, 7.6]}, "conductivity_over_relaxation_time_by_axis_1e18_per_ohm_m_s": {"a": {"300 K": [0.0068, 0.068, 0.68, 7.7], "600 K": [0.0078, 0.078, 0.78, 8.1], "900 K": [0.008, 0.08, 0.8, 8.1]}, "c": {"300 K": [0.006, 0.06, 0.6, 6.5], "600 K": [0.0066, 0.066, 0.67, 6.9], "900 K": [0.0067, 0.067, 0.67, 6.7]}}, "fermi_level_below_the_valence_band_top_eV": {"300 K": [-0.17, -0.11, -0.05, 0.03], "600 K": [-0.37, -0.25, -0.13, 0.0], "900 K": [-0.59, -0.41, -0.23, -0.03]}, "conductivity_mass_in_electron_masses": {"300 K": [4.3, 4.3, 4.3, 3.9], "600 K": [3.8, 3.8, 3.8, 3.7], "900 K": [3.7, 3.7, 3.7, 3.7]}, "seebeck_mass_in_electron_masses": {"300 K": [7.5, 7.5, 7.4, 6.4], "600 K": [5.4, 5.4, 5.3, 4.8], "900 K": [4.3, 4.3, 4.3, 4.0]}, "highest_power_factor_over_relaxation_time_1e10_W_per_m_K2_s": {"300 K": 17, "600 K": 31, "900 K": 39}, "doping_at_that_power_factor_per_cm3": {"300 K": 9e+20, "600 K": 1e+21, "900 K": 1e+21}, "seebeck_coefficient_at_that_power_factor_microvolt_per_K": {"300 K": 165, "600 K": 200, "900 K": 226}, "gap_of_these_bands_eV": 3.14}, "structure": {"origin_choice": 2, "cell": {"a": 5.906, "c": 12.682}, "sites": [["Tl", "4a", 0, 0.25, 0.125], ["I", "4b", 0, 0.25, 0.625], ["O", "16f", 0.1291, 0.0372, 0.7043]], "relaxed_in": "r²SCAN", "starting_structure": "a calculated one from the Materials Project"}, "ground_state": {"method": "r²SCAN", "program": "dft", "energy_above_hull_meV_per_atom": 140, "magnetic_order": "none"}, "notes_on_the_results": {"notes": ["The bands are r²SCAN's, corrected by a fit to HSE06's own levels at 41 k-points. Near the edges the fit misses a point that is left out of it by about 2 meV, on average.", "The bands have a gap of 3.14 eV, against a gap of 2.32 eV in r²SCAN with spin–orbit coupling.", "Within 0.3 eV of their top, the valence bands have maxima at Γ (one valley).", "The highest power factor is sought among the dopings of 10¹⁷ to 10²¹ per cm³ that give the coefficient the carriers' own sign, and leave the Fermi level within 0.5 eV of the gap. At 600 and 900 K it is still rising at one of those limits."]}, "run_times": {"this_property": ["r²SCAN+SOC single point with band energies, 7 runs (12 atoms, 4×4×4 k-mesh): from 8 s (bands at 5 k-points) to 37 s (bands at 101 k-points) on 16 vCPUs, summing to 2.6 min.", "Gaussian-process model of a hybrid's correction to the bands, 3 runs: 1 to 2 s each on 4 vCPUs (AMD EPYC), summing to 4 s.", "HSE06+SOC single point with band energies, 2 runs (12 atoms, 16 k-points, light settings): 79 s (bands at 20 k-points) and 2.6 min (bands at 16 k-points) on 16 vCPUs (Intel Xeon).", "BoltzTraP2, band interpolation and Boltzmann transport (12 atoms, 4 bands, 267 irreducible k-points): 5 s on 4 vCPUs (AMD EPYC).", "BoltzTraP2, band interpolation and search for valleys (12 atoms, 4 bands, 267 irreducible k-points): 2 s on 4 vCPUs (AMD EPYC).", "Together these used 1.8 vCPU-hours."]}}